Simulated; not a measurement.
{"formula": "La2Ni4SnSb3", "space_group": "P-4m2", "property": "Mössbauer parameters", "of": {"nucleus": "119Sn"}, "method": {"name": "r²SCAN", "program": "dft", "known_error": "In our tests its isomer shifts missed 27 measured ones by 0.12 mm/s on average, and its splittings were typically a quarter off, and too large for tin(II)."}, "notes": ["The parameters are for atoms at rest. Velocities are for the γ ray of 23.87 keV. The splitting has the sign of eQVzz, for the excited level's tabulated quadrupole moment Q of −132 mb (Stone, IAEA, INDC(NDS)-0833, 2021).", "The isomer shift is against CaSnO₃ or SnO₂, from the density at the nucleus by a straight line that is fitted to the measured shifts of 27 sites. How well it ranks similar crystals hasn't been tested.", "Spin–orbit coupling is left out, which can move the gradients at and beside Sn and Sb. In our tests it moved some heavy elements' by next to nothing, and Bi's in Bi₂Se₃ by over half."], "values": {"sites": {"Sn": {"isomer_shift_mm_per_s": 1.87, "quadrupole_splitting_mm_per_s": 1.52, "Vzz_1e21_V_per_m2": -18.3, "asymmetry": 0, "Vzz_axis": "along c"}}}, "structure": {"cell": {"a": 4.451, "c": 10.166}, "sites": [["La", "2g", 0, 0.5, 0.2388], ["Ni", "1a", 0, 0, 0], ["Ni", "1b", 0.5, 0.5, 0], ["Ni", "2g", 0, 0.5, 0.6252], ["Sn", "1c", 0.5, 0.5, 0.5], ["Sb", "1d", 0, 0, 0.5], ["Sb", "2g", 0, 0.5, 0.8742]], "relaxed_in": "r²SCAN", "starting_structure": "a calculated one from the Alexandria database"}, "ground_state": {"method": "r²SCAN", "program": "dft", "energy_above_hull_meV_per_atom": 6, "magnetic_order": "none"}, "notes_on_the_results": {"notes": ["By Löwdin's projections, Sn's valence shell holds 1.46 s and 2.91 p electrons, of which the p orbital along the axis of Vzz holds 1.14 electrons, and the two across it 0.88 each on average. These counts move charge from anions to cations, so they compare only between sites with like neighbours, and to about 0.03 electron. In our tests such counts followed large changes of a gradient, but not always those of about 10%. In a few test crystals an s electron was worth about +3.6 mm/s of shift, and a p electron −0.4."]}, "run_times": {"this_property": ["r²SCAN single point with electric field gradients, 2 runs (10 atoms): 27 s (968 k-points) and 50 s (1,960 k-points) on 16 vCPUs (AMD EPYC).", "r²SCAN single point (10 atoms, 432 k-points): 60 s on 4 vCPUs (AMD EPYC).", "Together these used 25 vCPU-minutes."]}}